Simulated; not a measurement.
{"formula": "TaNb2Rh", "space_group": "P4_2/mmc", "property": "plasma frequency and Fermi velocity", "method": {"name": "r²SCAN", "program": "The DFT code and BoltzTraP2 26.3.1", "known_error": "In our tests on 28 metals, its plasma frequencies missed the measured ones by 13% in the median and were mostly too high, most of all in the magnets Fe and FeSn, at 1.7 and 2.6 times the measured."}, "notes": ["BoltzTraP2 interpolated the bands from 150 irreducible k-points. The sums over the Fermi surface are at 300 K, without spin–orbit coupling. The plasma frequency is Drude's, unscreened. All electrons are taken to have one mean free path λ, which isn't calculated. Correlations that make electrons heavier are left out."], "structure": {"cell": {"a": 5.126, "c": 5.183}, "sites": [["Ta", "2e", 0, 0, 0.25], ["Nb", "4k", 0.2492, 0.5, 0.5], ["Rh", "2c", 0, 0.5, 0]], "relaxed_in": "r²SCAN", "starting_structure": "a calculated one from the Open Quantum Materials Database"}, "values": {"plasma_frequency_eV": 3.75, "rms_fermi_velocity_1e5_m_per_s": 4.36, "resistivity_times_mean_free_path_1e-16_ohm_m2": 15.9, "lowest_plasma_frequency_eV": 3.73, "highest_plasma_frequency_eV": 3.76, "resistivity_times_mean_free_path_along_best_axis_1e-16_ohm_m2": 15.4, "resistivity_times_mean_free_path_along_worst_axis_1e-16_ohm_m2": 16.2}, "ground_state": {"method": "r²SCAN", "program": "dft", "energy_above_hull_meV_per_atom": 0, "magnetic_order": "none"}, "notes_on_the_results": {"notes": ["The plasma frequency is 3.76 eV in the ab plane and 3.73 along c, with a root mean square of 3.75. On their own k-mesh, these sums have 0.48 states per eV and atom at the Fermi level.", "The resistivity times λ is 16.2 × 10⁻¹⁶ Ω m² in the ab plane and 15.4 along c, with a harmonic mean of 15.9."]}, "run_times": {"this_property": ["r²SCAN single point with band energies, 2 runs (8 atoms, 320 k-points): 13 s (bands at 70 k-points) and 14 s (bands at 150 k-points) on 4 vCPUs (AMD EPYC).", "r²SCAN single point with band energies (8 atoms, 320 k-points, bands at 320 k-points): 12 s on 16 vCPUs (AMD EPYC).", "BoltzTraP2, band interpolation and Boltzmann transport, 2 runs (8 atoms, 8 bands): 7 s (70 irreducible k-points) and 7 s (150 irreducible k-points) on 4 vCPUs (AMD EPYC).", "Together these used 5.9 vCPU-minutes."]}}